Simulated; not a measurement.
{"material": "amorphous SiO₂/largely crystalline HfO₂ with an oxide layer of 75% W and 25% Y", "family": "dipole layers between amorphous silica and largely crystalline hafnia", "design": {"dopant": "Y", "codopant": "W", "share": 75}, "added_cations_1e14_per_cm2": {"W": 5.44, "Y": 1.81}, "method": "Learned potentials made this structure. NEP89 quenched the two films, and PET-MAD relaxed them, and then, with every mass set to 25 u, melted the middle of the stack at 5000 K, held it at 3200 K for 4.5 ps, cooled it to 1400 K in 9 ps and then to 100 K, and relaxed it. r²SCAN at 500 eV (PAW, Γ point, dipole correction) then relaxed it for up to 12 steps, towards 0.12 eV/Å. Atoms tagged 0 stayed where the potentials put them, and those tagged 2 moved as one body. The undoped stacks' and crystalline oxides' values were calculated beforehand in the DFT code, with the same PAW files. A threshold shift is the vacuum step of a blank, which is the same stack with a layer of HfO₂, less this stack's.", "check_against_measurements": "This method missed its check: for six elements, differences between mean shifts were 0.32 V off, where 0.25 was allowed and predicting no change gives 0.44. That supports a large change's direction, and not its size. The other quantities are unchecked. No measured shift was compared for W. Measured with Y alone, in other stacks: −0.14 V for 0.1 nm of its oxide, and −0.22 V for 0.7 nm (Zheng et al., IEEE Transactions on Electron Devices, 2022).", "limits": "There is no silicon channel, gate metal or fixed charge, and the layer was put at the interface by hand. The potentials have no explicit long-range electrostatics. PET-MAD's energies favour large dipoles more than r²SCAN's do, so it probably exaggerates differences between layers. The slab's free faces can set its gap. The melt's height is fixed by an assumed volume for each oxide, which the added thickness mostly repeats.", "note": "This is one small glass. Its step scatters from glass to glass by 0.6 to 1.2 V, depending on the layer, so only the mean of many is a prediction. A state's shares are as the DFT code divides it among the atoms, and another division would give other shares.", "zero_of_the_shifts": "The blank only adds HfO₂ to HfO₂, which should shift nothing, yet its vacuum step lies 0.26 ± 0.05 V from that of the stack with no layer, for an unknown cause. So the zero of these shifts is unsure by about that much, and those from the blank were mostly more negative than the measured ones. This layer's mean shift is negative from the blank and positive from the stack with no layer, so the calculation doesn't show which way it moves a threshold.", "threshold_shift_of_all_cells_V": {"mean": -0.235, "standard_error": 0.076, "cells": 127, "mean_from_the_stack_with_no_layer": 0.027}, "r2SCAN": {"vacuum_step_hafnia_less_silica_eV": -1.851, "slab_gap_eV": 2.732, "highest_filled_state_shares": {"O": 0.96, "Si": 0.02, "Hf": 0.0, "W": 0.01, "Y": 0.0}, "lowest_empty_state_shares": {"O": 0.36, "Si": 0.0, "Hf": 0.05, "W": 0.59, "Y": 0.0}, "threshold_shift_V": -0.148, "largest_force_left_eV_per_angstrom": 0.105, "dopants": {"W": {"effective_coordination_number": 4.5, "oxygen_bond_angstrom": 1.833, "share_of_its_oxygens_on_Si": 0.21, "share_of_its_oxygens_on_Hf": 0.46}, "Y": {"effective_coordination_number": 5.36, "oxygen_bond_angstrom": 2.249, "share_of_its_oxygens_on_Si": 0.0, "share_of_its_oxygens_on_Hf": 0.7}}, "Si_O_Si_bridges": 45, "oxygens_on_one_Si": 6, "O_O_bonds": 0}, "HSE06_on_that_structure": {"vacuum_step_hafnia_less_silica_eV": -1.94, "slab_gap_eV": 3.848}, "structure_from_the_learned_potentials": {"cell_angstrom": [10.5, 10.5, 30.0], "elements": "O O O O Si O O Si O O O Si O O Si O O Si O O O O O O O O O O Si O Si O Si O O Si O Si O O O O Si O Si O O Si O O Si Si Si O O Si O O O O O Si Si O Si Si O Si Si Si O O O O O O O O O O O Hf Hf O Hf Hf O O O O O O O O O O O O O Hf O Hf O Hf O O O Hf O O O O Hf O O O O O Hf O Hf O Hf Hf Hf Hf Hf Hf Hf Hf O O O Hf Hf O O Hf O O O Hf O Hf O W O O O W O O O O O O O O O O Y W O W Y O W O O W O O O", "tags": "10111101010011110011001101001001100010001001010101010111000000010100100111211111222121211122212122222212121112221111221211211111212212222222111211111111111111111111111111111", "positions_angstrom": [[1.318, 1.906, 9.818], [8.316, 8.392, 5.284], [5.048, 3.966, 11.786], [0.758, 0.142, 13.617], [2.604, 2.715, 10.498], [8.79, 0.292, 17.188], [6.318, 6.711, 5.105], [4.422, 2.764, 12.692], [1.421, 1.264, 5.359], [5.91, 0.747, 10.121], [6.534, 1.057, 5.784], [5.37, 5.598, 5.797], [3.715, 9.801, 9.96], [4.449, 5.237, 9.451], [8.278, 9.105, 11.398], [3.009, 2.28, 12.024], [9.181, 1.003, 5.426], [1.27, 0.757, 8.656], [7.084, 10.034, 12.021], [9.962, 2.218, 12.217], [0.269, 9.429, 5.56], [5.67, 9.144, 5.592], [8.3, 7.563, 11.944], [3.233, 7.598, 8.578], [2.613, 5.385, 7.4], [6.578, 5.933, 10.85], [7.86, 4.992, 7.962], [8.038, 2.604, 7.142], [5.063, 5.397, 10.972], [3.978, 0.631, 5.56], [2.709, 4.539, 6.016], [9.068, 6.18, 9.889], [2.568, 8.662, 9.624], [3.137, 3.019, 6.313], [5.168, 0.045, 7.858], [8.206, 8.943, 8.184], [9.575, 10.017, 11.838], [0.126, 0.5, 5.943], [1.202, 4.577, 5.424], [2.591, 0.856, 7.729], [3.835, 2.063, 9.584], [9.595, 8.329, 7.606], [6.825, 8.054, 5.867], [4.086, 6.413, 11.716], [2.78, 1.459, 6.228], [1.334, 9.696, 9.219], [8.992, 4.563, 5.622], [8.147, 6.082, 11.238], [10.44, 6.802, 5.632], [7.647, 2.168, 11.331], [10.389, 5.257, 6.104], [9.871, 0.728, 12.901], [3.793, 6.082, 8.241], [8.773, 0.693, 14.152], [9.378, 3.611, 9.807], [6.539, 1.008, 11.56], [3.939, 5.173, 5.128], [8.042, 10.459, 7.619], [7.034, 8.044, 7.496], [0.086, 0.824, 7.555], [4.993, 6.322, 7.198], [9.786, 8.22, 5.99], [7.77, 4.099, 6.612], [8.177, 9.016, 9.784], [9.235, 4.966, 8.831], [4.547, 0.56, 9.301], [6.305, 4.276, 5.954], [5.329, 0.082, 6.234], [8.906, 3.196, 11.34], [7.97, 1.132, 6.507], [10.423, 5.112, 7.739], [1.965, 7.559, 10.696], [6.454, 9.832, 15.979], [7.251, 3.63, 21.042], [5.774, 7.099, 24.84], [1.973, 7.155, 21.106], [1.863, 5.981, 18.915], [4.58, 5.922, 15.341], [6.719, 7.234, 17.36], [4.762, 8.828, 19.547], [8.537, 1.848, 23.078], [1.817, 8.845, 24.467], [4.403, 0.096, 23.367], [1.96, 3.703, 20.48], [9.65, 3.598, 23.367], [6.059, 5.296, 20.751], [5.815, 5.342, 22.884], [9.057, 3.506, 17.428], [2.339, 1.627, 19.097], [9.968, 7.15, 21.238], [8.216, 7.094, 24.893], [2.964, 0.095, 24.891], [3.288, 5.346, 23.079], [4.163, 7.28, 17.598], [0.523, 7.098, 24.839], [9.997, 3.573, 21.227], [5.774, 3.595, 24.842], [0.566, 8.844, 22.882], [2.964, 3.595, 24.895], [1.816, 5.345, 24.467], [8.215, 0.095, 24.891], [7.069, 8.844, 24.468], [9.944, 0.072, 21.189], [1.817, 1.843, 24.467], [4.71, 7.002, 21.271], [0.565, 5.346, 22.88], [4.538, 5.336, 19.285], [0.717, 8.832, 20.756], [7.188, 7.063, 20.687], [3.287, 1.847, 23.078], [8.539, 8.845, 23.078], [8.536, 5.346, 23.077], [8.71, 0.158, 19.449], [4.67, 3.573, 21.116], [2.3, 8.962, 19.255], [9.537, 6.306, 16.806], [8.215, 3.597, 24.894], [5.815, 1.837, 22.885], [3.406, 7.175, 19.669], [0.564, 1.837, 22.883], [5.562, 8.856, 17.596], [1.814, 5.129, 15.944], [7.067, 1.844, 24.469], [6.249, 8.822, 20.871], [8.691, 3.532, 19.517], [0.689, 5.491, 20.713], [0.859, 1.891, 20.747], [3.564, 3.449, 19.281], [4.402, 3.597, 23.371], [6.146, 1.855, 20.772], [2.964, 7.095, 24.892], [5.815, 8.843, 22.884], [4.593, 0.179, 21.122], [9.653, 0.096, 23.366], [7.067, 5.345, 24.469], [3.287, 8.846, 23.077], [0.524, 3.597, 24.836], [4.402, 7.097, 23.368], [5.774, 0.097, 24.84], [0.523, 0.096, 24.839], [9.727, 5.325, 19.355], [5.517, 5.601, 17.358], [6.941, 4.886, 16.01], [9.653, 7.096, 23.365], [10.002, 1.836, 19.321], [0.973, 8.833, 14.184], [9.909, 8.876, 19.154], [1.992, 0.114, 20.955], [7.016, 2.057, 15.967], [2.114, 6.027, 11.858], [0.43, 5.859, 12.104], [8.499, 4.65, 11.991], [7.029, 5.012, 18.849], [9.906, 8.169, 14.284], [3.973, 10.328, 17.821], [2.679, 5.157, 13.515], [2.28, 4.36, 10.755], [4.737, 1.81, 19.287], [7.48, 1.828, 19.239], [5.486, 1.536, 12.682], [1.198, 6.825, 17.071], [7.783, 0.557, 15.758], [7.268, 0.075, 21.056], [8.725, 4.736, 16.194], [8.457, 7.121, 18.873], [9.43, 4.187, 14.743], [3.391, 4.649, 15.188], [4.126, 3.156, 14.266], [1.592, 8.659, 15.851], [3.417, 0.122, 19.528], [1.976, 7.732, 13.216], [3.973, 4.054, 17.052], [7.171, 9.228, 18.914]]}, "structure_after_r2SCAN": {"cell_angstrom": [10.5, 10.5, 30.0], "elements": "O O O O Si O O Si O O O Si O O Si O O Si O O O O O O O O O O Si O Si O Si O O Si O Si O O O O Si O Si O O Si O O Si Si Si O O Si O O O O O Si Si O Si Si O Si Si Si O O O O O O O O O O O Hf Hf O Hf Hf O O O O O O O O O O O O O Hf O Hf O Hf O O O Hf O O O O Hf O O O O O Hf O Hf O Hf Hf Hf Hf Hf Hf Hf Hf O O O Hf Hf O O Hf O O O Hf O Hf O W O O O W O O O O O O O O O O Y W O W Y O W O O W O O O", "tags": "10111101010011110011001101001001100010001001010101010111000000010100100111211111222121211122212122222212121112221111221211211111212212222222111211111111111111111111111111111", "positions_angstrom": [[1.35, 1.884, 9.83], [8.316, 8.392, 5.284], [5.117, 4.007, 11.744], [1.037, 0.253, 13.194], [2.644, 2.702, 10.467], [9.058, 0.741, 16.838], [6.318, 6.711, 5.105], [4.497, 2.808, 12.65], [1.421, 1.264, 5.359], [5.931, 0.702, 10.137], [6.534, 1.057, 5.784], [5.37, 5.598, 5.797], [3.718, 9.79, 9.959], [4.472, 5.243, 9.438], [8.329, 9.119, 11.366], [3.074, 2.328, 12.0], [9.181, 1.003, 5.426], [1.27, 0.757, 8.656], [7.174, 10.057, 12.048], [10.104, 2.297, 12.008], [0.269, 9.429, 5.56], [5.67, 9.144, 5.592], [8.371, 7.587, 11.941], [3.27, 7.623, 8.516], [2.613, 5.385, 7.4], [6.604, 6.012, 10.836], [7.86, 4.992, 7.962], [8.038, 2.604, 7.142], [5.101, 5.444, 10.943], [3.978, 0.631, 5.56], [2.709, 4.539, 6.016], [9.103, 6.193, 9.873], [2.578, 8.661, 9.562], [3.137, 3.019, 6.313], [5.168, 0.045, 7.858], [8.206, 8.943, 8.184], [9.659, 10.058, 11.621], [0.126, 0.5, 5.943], [1.202, 4.577, 5.424], [2.591, 0.856, 7.729], [3.875, 2.05, 9.569], [9.595, 8.329, 7.606], [6.825, 8.054, 5.867], [4.103, 6.462, 11.654], [2.78, 1.459, 6.228], [1.34, 9.695, 9.2], [8.992, 4.563, 5.622], [8.177, 6.118, 11.214], [10.44, 6.802, 5.632], [7.708, 2.154, 11.312], [10.389, 5.257, 6.104], [10.092, 0.784, 12.603], [3.793, 6.082, 8.241], [9.063, 0.787, 13.891], [9.383, 3.6, 9.736], [6.593, 1.004, 11.549], [3.939, 5.173, 5.128], [8.042, 10.459, 7.619], [7.034, 8.044, 7.496], [0.086, 0.824, 7.555], [4.993, 6.322, 7.198], [9.786, 8.22, 5.99], [7.77, 4.099, 6.612], [8.124, 8.988, 9.775], [9.235, 4.966, 8.831], [4.569, 0.538, 9.303], [6.305, 4.276, 5.954], [5.329, 0.082, 6.234], [8.934, 3.216, 11.262], [7.97, 1.132, 6.507], [10.423, 5.112, 7.739], [1.949, 7.505, 10.56], [6.635, 10.35, 15.616], [7.568, 4.122, 20.606], [6.102, 7.584, 24.406], [2.272, 7.624, 20.688], [2.213, 6.366, 18.548], [4.696, 6.136, 14.974], [6.957, 7.7, 16.936], [5.039, 9.284, 19.117], [8.865, 2.332, 22.644], [2.145, 9.329, 24.033], [4.731, 0.58, 22.933], [2.256, 4.169, 20.117], [9.979, 4.082, 22.933], [6.383, 5.784, 20.323], [6.143, 5.827, 22.45], [9.345, 3.952, 16.998], [2.626, 2.116, 18.689], [10.27, 7.624, 20.811], [8.544, 7.578, 24.459], [3.292, 0.58, 24.457], [3.616, 5.83, 22.645], [4.419, 7.728, 17.163], [0.852, 7.582, 24.405], [10.297, 4.063, 20.787], [6.102, 4.08, 24.408], [0.894, 9.328, 22.448], [3.293, 4.08, 24.46], [2.144, 5.83, 24.032], [8.544, 0.579, 24.457], [7.397, 9.329, 24.034], [10.255, 0.551, 20.756], [2.145, 2.328, 24.033], [5.021, 7.489, 20.846], [0.893, 5.83, 22.446], [4.871, 5.824, 18.872], [1.003, 9.298, 20.323], [7.483, 7.55, 20.245], [3.616, 2.331, 22.644], [8.867, 9.329, 22.644], [8.864, 5.831, 22.643], [8.997, 0.634, 19.03], [4.998, 4.064, 20.704], [2.582, 9.426, 18.861], [9.716, 6.752, 16.396], [8.543, 4.081, 24.46], [6.143, 2.322, 22.451], [3.704, 7.64, 19.264], [0.892, 2.321, 22.449], [5.778, 9.31, 17.18], [1.998, 5.362, 15.772], [7.395, 2.328, 24.035], [6.54, 9.313, 20.428], [8.993, 4.023, 19.066], [0.993, 5.952, 20.294], [1.147, 2.373, 20.315], [3.854, 3.929, 18.907], [4.73, 4.081, 22.937], [6.46, 2.346, 20.345], [3.293, 7.58, 24.458], [6.144, 9.328, 22.45], [4.909, 0.623, 20.69], [9.981, 0.581, 22.931], [7.396, 5.83, 24.035], [3.616, 9.33, 22.643], [0.852, 4.082, 24.402], [4.731, 7.582, 22.934], [6.103, 0.581, 24.406], [0.852, 0.58, 24.405], [10.06, 5.822, 18.896], [5.782, 6.076, 16.922], [7.17, 5.347, 15.563], [9.981, 7.581, 22.931], [10.295, 2.313, 18.892], [1.252, 8.998, 13.906], [10.184, 9.337, 18.734], [2.296, 0.595, 20.536], [7.408, 2.559, 15.452], [2.135, 5.99, 11.711], [0.475, 5.905, 12.093], [8.507, 4.657, 11.916], [7.351, 5.492, 18.41], [10.177, 8.381, 14.088], [4.211, 10.797, 17.407], [2.742, 5.125, 13.322], [2.28, 4.342, 10.643], [5.022, 2.273, 18.892], [7.772, 2.319, 18.809], [5.544, 1.563, 12.66], [1.379, 7.14, 16.757], [8.036, 0.977, 15.419], [7.572, 0.562, 20.633], [8.958, 5.177, 15.77], [8.712, 7.601, 18.421], [9.73, 4.676, 14.342], [3.539, 4.822, 14.996], [4.232, 3.232, 14.218], [1.9, 8.939, 15.569], [3.695, 0.61, 19.117], [2.163, 7.763, 13.032], [4.227, 4.371, 16.811], [7.434, 9.708, 18.484]]}, "run_times": ["melt and quench of 2 cells with the learned potential PET-MAD, 64 runs (173 atoms): 2,105 to 6,368 s each on 4 vCPUs (AMD EPYC, Intel Xeon).", "r²SCAN relaxation, 128 runs (173 atoms): 142 to 796 s each on 16 vCPUs (AMD EPYC, Intel Xeon).", "HSE06 single point, 4 runs (173 atoms): 520 to 941 s each on 16 vCPUs (AMD EPYC, Intel Xeon)."]}